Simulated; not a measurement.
{"formula": "Mg5RhAu6", "space_group": "Immm", "property": "orbital make-up of the electronic states", "method": {"name": "r²SCAN, with Löwdin's projections of the states", "program": "our DFT code", "known_error": "In our tests on 61 crystals, our DFT code and VASP agreed within 0.05 eV on a centre and 1 point on a share nine times in ten, but another choice of orbitals often changes a share by 10 to 60% of itself, and typically moves a centre by 0.1 eV, or by 0.3 for an early metal's d and 0.7 for a metal's p."}, "notes": ["Our DFT code projects the states on free atoms' orbitals, made orthogonal by Löwdin's method, and our own script averages over energy, so counts and shares are approximate.", "A shell's centre is the mean energy of the middle 80% of its filled states, over all its element's atoms, and its marks are the means around their 10% and 90% points. Its count includes its share of the bonds, so a formally empty shell has one too.", "Energies are from the Fermi level, and states are counted down to −12 eV. A shell may have gaps between its marks, so its centre is a mean and needn't be a level. Weight in a distant band can pull a mark far out, and the centre too.", "Densities of states are of both spins, and are converged to about 5%, except beside narrow peaks and in dips. Those at the Fermi level are averaged over about 0.1 eV, so beside a steep edge they take in its tail.", "These states are calculated without spin–orbit coupling, which would split Au 5d."], "caution": "Some of these results are doubtful; see the notes after them.", "structure": {"cell": {"a": 4.385, "b": 7.011, "c": 13.253}, "sites": [["Mg", "2a", 0, 0, 0], ["Mg", "4i", 0, 0, 0.3486], ["Mg", "4j", 0.5, 0, 0.1727], ["Rh", "2d", 0.5, 0, 0.5], ["Au", "4h", 0, 0.2682, 0.5], ["Au", "8l", 0, 0.2461, 0.1669]], "relaxed_in": "r²SCAN", "starting_structure": "a calculated one from the Alexandria database"}, "values": {"filled_shells": {"Rh 4d": {"electrons_per_atom": 8.7, "centre_eV": -1.59, "lower_mark_eV": -4.6, "upper_mark_eV": -0.6}, "Au 5d": {"electrons_per_atom": 9.8, "centre_eV": -4.98, "lower_mark_eV": -6.1, "upper_mark_eV": -3.6}}, "states_at_the_fermi_level_per_eV_per_atom": 0.33, "mean_states_per_eV_per_atom_in_ranges_from_the_fermi_level": {"−1.5 to 0 eV": 0.58, "−0.3 to 0 eV": 0.33, "0 to 0.3 eV": 0.33, "0 to 1.5 eV": 0.28}, "shares_at_the_fermi_level_percent": {"Rh 4d": 22, "Au 5d": 9, "the rest": 69}, "states_at_the_fermi_level_per_eV_per_atom_of_its_element": {"Rh 4d": 0.88, "Au 5d": 0.059}}, "ground_state": {"method": "r²SCAN", "program": "our DFT code", "energy_above_hull_meV_per_atom": 32, "magnetic_order": "none"}, "notes_on_the_results": {"notes": ["Within 1.5 eV of the Fermi level the density of states, per eV and atom and averaged over about 0.1 eV, is highest (0.97) at −1.20 eV. It stays above half of that from −1.73 to −0.68 eV, which reaches beyond those 1.5 eV. Within 1.5 eV of the Fermi level it is lowest (0.25) at +0.70 eV.", "The rest of the states lies in shells that aren't named, such as most elements' outer s, or in no orbital, as between the atoms. At the Fermi level it is so large that the named shells are a poor description. Most metals' empty p shells aren't projected on, so their neighbours' counts and shares take in part of that weight."]}, "run_times": {"this_property": ["Our DFT code, r²SCAN single point with density of states (12 atoms, 9×9×9 k-mesh, 16×16×16 k-mesh for the density of states): 80 s on 16 vCPUs (AMD EPYC)."]}}